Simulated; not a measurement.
{"formula": "Pu(OH)2Cl", "space_group": "P2_1/m", "property": "electric field gradients and quadrupole couplings", "method": {"name": "r²SCAN+U (U = 1 eV on Pu)", "program": "dft", "known_error": "In our tests on 74 crystals, none a known magnet or with a U, 83 quadrupole couplings lay typically 10% from the measured ones, but small ones can be far off, and in four salts with nearly degenerate d orbitals Fe's Mössbauer splittings were mostly 1.6 to 3 times too large."}, "notes": ["The gradients are for atoms at rest. Vzz is the tensor's principal value of largest size. A coupling is the size of eQVzz/h, for the isotope's tabulated quadrupole moment Q (Stone, IAEA, INDC(NDS)-0833, 2021). A site's number counts its element's sites in the structure's order.", "Spin–orbit coupling is left out, which can move the gradients at and beside Pu. In our tests it moved some heavy elements' by next to nothing, and Bi's in Bi₂Se₃ by over half.", "The gradients are those of the magnetic state, whose order, uneven filling of the orbitals or slight distortion can give a site a gradient or an asymmetry that the structure's symmetry forbids. Where it makes a site's atoms differ, the largest is given. An NQR line leaves out the hyperfine field of that order, which would split it.", "Our tests had no ²H. Where water or a CH₃, NH₃ or NH₄ group turns, a measured coupling is an average, and can be far smaller.", "The remaining notes are on the crystal's structure and ground state.", "With spin–orbit coupling a gap in r²SCAN+U is usually too narrow, so it needn't be nearer the real one than the gap without.", "r²SCAN+U can choose the wrong magnetic order, or give one to a crystal that really has none."], "caution": "The crystal's structure or ground state is in some doubt; see the notes after the results.", "structure": {"cell": {"a": 6.206, "b": 3.909, "c": 6.857, "beta": 113.55}, "sites": [["Pu", "2e", 0.1838, 0.25, 0.3632], ["O", "2e", 0.0777, 0.25, 0.6648], ["O", "2e", 0.6039, 0.25, 0.4248], ["H", "2e", 0.2061, 0.25, 0.8035], ["H", "2e", 0.6147, 0.25, 0.2881], ["Cl", "2e", 0.7437, 0.25, 0.9447]], "relaxed_in": "r²SCAN+U (U = 1 eV on Pu)", "starting_structure": "a calculated one from the Open Quantum Materials Database"}, "values": {"sites": {"Pu": {"Vzz_1e21_V_per_m2": null}, "O1": {"Vzz_1e21_V_per_m2": 11.2, "asymmetry": 0.13, "isotope": "17O", "quadrupole_coupling_size_MHz": 6.96, "highest_NQR_line_MHz": 2.08}, "O2": {"Vzz_1e21_V_per_m2": 12.3, "asymmetry": 0.01, "isotope": "17O", "quadrupole_coupling_size_MHz": 7.63, "highest_NQR_line_MHz": 2.29}, "H1": {"Vzz_1e21_V_per_m2": 4.23, "asymmetry": 0.01, "isotope": "2H", "quadrupole_coupling_size_MHz": 0.293, "highest_NQR_line_MHz": 0.22}, "H2": {"Vzz_1e21_V_per_m2": 4.32, "asymmetry": 0.01, "isotope": "2H", "quadrupole_coupling_size_MHz": 0.299, "highest_NQR_line_MHz": 0.225}, "Cl": {"Vzz_1e21_V_per_m2": 2.32, "asymmetry": 0.77, "Vzz_axis": "at 50° to the line to its nearest atom, an H", "isotope": "35Cl", "quadrupole_coupling_size_MHz": 4.59, "highest_NQR_line_MHz": 2.51}}}, "ground_state": {"method": "r²SCAN+U", "program": "dft", "energy_above_hull_meV_per_atom": 0, "magnetic_order": "antiferromagnetic"}, "notes_on_the_results": {"notes": ["In 10²¹ V/m², Vzz comes out as +24.6 (asymmetry 0.60) at Pu. That isn't given as a value, since the f shell may be partly filled, and this calculation can't be relied on for which of its orbitals are filled.", "By Löwdin's projections, Cl's p orbital along the axis of Vzz holds 1.79 electrons, and the two across it 1.84 each on average. These counts move charge from anions to cations, so they compare only between sites with like neighbours, and to about 0.03 electron. In our tests an imbalance of under 0.2 electron followed the gradient poorly.", "The remaining notes are on the crystal's structure and ground state.", "The ground state's moments on plutonium are the spins alone, without the orbital moments that spin–orbit coupling brings. The real moments on plutonium, and their order, may be quite different, or they may vanish.", "The electrons with a U may settle in several states, and this is the lowest that a search found in this cell."]}, "run_times": {"this_property": ["r²SCAN+U single point with electric field gradients (24 atoms, 120 k-points, spin-polarised): 32 s on 16 vCPUs (Intel Xeon).", "r²SCAN+U single point (24 atoms, 120 k-points, spin-polarised): 35 s on 16 vCPUs (Intel Xeon).", "Together these used 18 vCPU-minutes."]}}